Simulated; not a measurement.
{"material": "amorphous Ta₅₁Mg₂₉Si₁₂Hf₈ oxide", "family": "amorphous high-κ oxides", "design": {"base": "Ta", "second": "Si", "second_percent": 12, "third": "Mg", "third_percent": 29, "fourth": "Hf", "fourth_percent": 8, "nitrogen": 0}, "nominal_atomic_percent": {"Hf": 2.7, "Mg": 9.78, "O": 66.27, "Si": 4.05, "Ta": 17.2}, "method": "The learned potential PET-MAD-S 1.6 cooled 6 melts of about 102 atoms (starting temperature 3800 to 4400 K) at 83 to 97 K/ps, with its pressure corrected to DFT's, to 45% of their starting temperature, and then to 300 K in a few ps. r²SCAN+rVV10 then relaxed each glass's atoms and volume at 0 K. Springs kept the hot anions from pairing. So fast a quench leaves more disorder than a real glass has, and the composition may really crystallise or unmix. VASP then calculated the cells in r²SCAN+rVV10 at one k-point, without spin. A cell counts as relaxed if no force is over 0.15 eV/Å. A learned potential proposes how the ions follow a strain or a field, and directions in which it slides are pinned. That can leave one cell's modulus a fifth too high. The moduli are Voigt's averages, an upper bound. Neighbours are counted within 1.32 times the cation's usual distance to its three nearest anions, and their means are over the cations. The mean bond length averages each kind of bond's median. The formation energy is from the elements' crystals and molecules, whose runs had their own cutoff and k-meshes, with no correction. The electrons' responses are plain r²SCAN's. The spectrum is of independent electrons on a finer mesh, with the empty bands raised by HSE06's shift. Tauc's line is fitted where α is 30,000 to 200,000 per cm, and no gap is given where it ends well below the cells' lowest transitions. The index is at 633 nm, from ε∞ in a finite field, with that spectrum's dispersion.", "check_against_measurements": {"summary": "Against measurements on dense films and bulk glasses of oxides and oxynitrides, this method's mean error, and its root-mean-square error in a change, were: density 1% low and 5% (45 cases); Young's modulus 18% low and 21% (29 cases); index 1% high and 3% (34 cases); dielectric constant κ 3% low and 37% (76 cases); Tauc gap 13% low and 23% (31 cases, and 1 with no value). Over amorphous materials of all sorts, they were 1% high and 2% for 50 bond lengths, and 1% high and 13% for 53 coordination numbers. No formation energy or thermal conductivity was compared.", "properties": {"density": {"bar": "met", "least_change_taken_as_resolved": "12%"}, "Young's modulus": {"bar": "missed, with an error in a change of 21% (23% among films), against a bar of 11% and 64% for predicting no change", "least_change_taken_as_resolved": "26%"}, "refractive index": {"bar": "missed, with an error in a change of 4.1% among films, against a bar of 3.5% and 19% for predicting no change", "least_change_taken_as_resolved": "7%"}, "dielectric constant κ": {"bar": "missed, with an error in a change of 37% (45% among films), against a bar of 15% and 90% for predicting no change", "least_change_taken_as_resolved": "57%"}, "Tauc gap": {"bar": "missed, with an error in a change of 23%, against a bar of 9% and 39% for predicting no change", "least_change_taken_as_resolved": "26%"}, "mean bond length": {"bar": "missed, with an error in a change of 2.7% among films, against a bar of 2% and 22% for predicting no change", "least_change_taken_as_resolved": "4%"}, "mean coordination number": {"bar": "missed, with an error in a change of 13% (15% among films), against a bar of 10% and 69% for predicting no change", "least_change_taken_as_resolved": "17%"}}}, "density_g_per_cm3": {"mean": 6.367, "standard_error": 0.124, "cells": 6}, "youngs_modulus_gpa": {"mean": 99.754, "standard_error": 6.341, "cells": 6}, "refractive_index": {"mean": 1.935, "standard_error": 0.022, "cells": 4}, "static_dielectric_constant": {"mean": 14.209, "standard_error": 0.926, "cells": 4}, "tauc_gap_ev": {"mean": 4.913, "standard_error": 0.085, "cells": 4}, "mean_coordination": {"mean": 5.362, "standard_error": 0.057, "cells": 6}, "mean_bond_length_angstrom": {"mean": 1.969, "standard_error": 0.006, "cells": 6}, "formation_energy_ev_per_atom": {"mean": -3.068, "standard_error": 0.01, "cells": 6}, "reuss_lower_bound_on_youngs_modulus_gpa": 83.721, "neighbours": {"Hf": {"O": {"number": 6.25, "median_distance_angstrom": 2.109}}, "Mg": {"O": {"number": 5.067, "median_distance_angstrom": 2.034}}, "O": {"Hf": {"number": 0.246, "median_distance_angstrom": 2.109}, "Mg": {"number": 0.747, "median_distance_angstrom": 2.034}, "Si": {"number": 0.253, "median_distance_angstrom": 1.635}, "Ta": {"number": 1.482, "median_distance_angstrom": 1.97}}, "Si": {"O": {"number": 4.12, "median_distance_angstrom": 1.635}}, "Ta": {"O": {"number": 5.689, "median_distance_angstrom": 1.97}}}, "spectrum": {"note": "Near and below the gap it includes the defect states that so fast a quench leaves.", "photon_energy_ev": [3.9, 4.4, 4.9, 5.4, 5.9, 6.4, 6.9, 7.4, 7.9], "epsilon_2": [0.0, 0.0, 0.041, 0.416, 1.565, 2.912, 3.967, 4.38, 4.142]}, "notes_on_the_results": {"remarks": ["HSE06's highest filled and lowest empty levels at Γ, which may be a defect's, lie 4.92, 4.69, 4.83, 4.74 eV apart in the cells. It puts the six levels on each side of the gap 1.10 eV further apart, on average, than r²SCAN does.", "Tauc's line is fitted to the cells' mean r²SCAN spectrum of independent electrons, raised by that much, where α is 30,000 to 200,000 cm⁻¹. α first reaches 10,000 cm⁻¹ at 5.05 eV and 100,000 cm⁻¹ at 5.65 eV.", "The cells' own indices are 1.974, 1.887, 1.970, 1.907, and those cells' mean density is 6.392 g/cm³."]}, "run_times": ["melt and quench on the learned potential PET-MAD-S 1.6 (with VASP's single points, to correct its pressure), 6 runs (97 to 104 atoms): 5,384 to 6,916 s each on 4 vCPUs (AMD EPYC).", "r²SCAN+rVV10 relaxation in VASP, 6 runs (97 to 104 atoms): 283 to 1,021 s each on 16 vCPUs (AMD EPYC, Intel Xeon).", "r²SCAN response to a field in VASP, 4 runs (97 to 104 atoms): 1,060 to 1,998 s each on 16 vCPUs (AMD EPYC, Intel Xeon).", "r²SCAN+rVV10 force constants in VASP, 4 runs (97 to 104 atoms): 538 to 1,090 s each on 16 vCPUs (AMD EPYC, Intel Xeon).", "r²SCAN+rVV10 elastic constants in VASP, 6 runs (97 to 104 atoms): 828 to 1,269 s each on 16 vCPUs (AMD EPYC, Intel Xeon).", "HSE06 levels in VASP, 4 runs (97 to 104 atoms): 219 to 363 s each on 16 vCPUs (AMD EPYC).", "r²SCAN optical spectrum in VASP, 4 runs (97 to 104 atoms): 629 to 1,020 s each on 16 vCPUs (AMD EPYC)."]}